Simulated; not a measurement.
{"step": "CH3CHC(O)CHCHCCH* → CH2CHC(O)CHCHCCH* + H*", "face": "Mo(110)", "about": "Part of a network of reactions for the thermal atomic layer deposition of Mo on itself. The slab was cut from the crystal at rev-vdW-DF2's lattice (a = 3.149 Å), and is 6.7 Å thick, with its lowest 50% of atoms held. In rev-vdW-DF2's tests of this slab with Cl, CO and an adatom, a finer k-mesh than the energies' moved an energy of adsorption by up to 0.03 eV (1.5%), a wider cell (where the site was the same) by 0.02 eV (0.8%), and more held layers by 0.02 eV (0.9%), where the percentages are of those energies' mean size. ", "method": "Plane-wave PAW DFT in our DFT code. rev-vdW-DF2 made the structures and vibrations, from starts that learned potentials proposed, and r²SCAN+rVV10, optB88-vdW and RPBE are single points on those structures. optB88-vdW is close kin to rev-vdW-DF2, so their agreement shows little, and RPBE has no dispersion, so it binds large fragments too weakly. A star marks what is adsorbed. Each fragment is alone in its cell on a clean face, where a film that grows is crowded and rough. Energies are electronic, with no zero-point energy unless they say so. The slab is Mo64, with its lowest 32 atoms held, in a cell of 1.12 nm² by 22.5 Å, with a dipole correction. Its k-mesh is 2×2 shifted for structures and 3×3 for energies, which are extrapolated from a Gaussian smearing of 0.2 eV. Each energy had a search for lower electronic states. rev-vdW-DF2's also tested for a magnet, and the other methods have spin only where it found one. Wavenumbers are with the slab held still, so by the reduced mass the stretch of a bond to one of its atoms is too low, by up to about half where that atom is much the lighter. Reactants and products are each at their lowest found, and apart, from runs that aren't among those timed here. Atoms count as bonded within 1.22 times the sum of their covalent radii plus 0.1 Å, and hollows of different stacking aren't told apart.", "search": "The learned potential PET-MAD began 18 scans and 40 guesses with the bonds half made, and refined the lowest, which it also tried at 24 other places. Another learned potential climbed from 32 copies of the lowest tops. DFT tried 4 of the lowest paths, and a lower one may exist. Moves between sites and conformers are taken to be faster than the step. One calculator jumped between all these structures, which is the likely cause of any warning on its trajectory's energy.", "known_errors": ["Against 15 barriers of small molecules on Ru, Rh, Ir and NiAl, derived from measurements (three are those of functionals that match molecular beams, one of them RPBE), the mean absolute error was 0.41 eV (46% of the mean size) in rev-vdW-DF2, 0.50 (55%) in r²SCAN+rVV10, 0.35 (39%) in optB88-vdW and 0.16 (18%) in RPBE. On average rev-vdW-DF2 put the 7 from the gas 0.56 eV (77%) too low, the 5 splittings on the surface 0.29 eV (31%) too low and the 3 recombinations 0.28 eV (22%) too high. In rev-vdW-DF2, 29 differences between them of over 0.2 eV (0.87 on average) were 58% off, and 86% had the right sign. So rev-vdW-DF2 missed our pass mark (0.2 eV and 25%, with differences under 50% off and 85% right in sign). RPBE met it. Trends between faces are barely tested. No measured case had a halogen, a precursor or a large ligand, or was on Mo or a silicide.", "A random 162 steps were searched again on PET-MAD alone, about three times as hard and from another seed. In rev-vdW-DF2 its top was over 0.1 eV lower (about 14% of a typical barrier) in 24, and that much higher in 11. Only 10 of the lower ones were converged saddles that lead to the products, and those were at most 0.5 eV lower.", "As a test of the program alone, VASP made r²SCAN+rVV10 single points on the same structures for 1099 steps of smaller fragments without spin. Its barriers differed from our DFT code's by a mean 0.004 eV (0.6% of their mean size), and by at most 0.03."], "outcome": "The top is a saddle that was converged on DFT's forces, with a negative curvature along its mode. DFT relaxations from its two sides gave the structures before and after it. Those could stop at 0.05 eV/Å, so either may be a shelf and no true minimum.", "top_above_the_reactants_eV": {"rev-vdW-DF2": 0.36, "r²SCAN+rVV10": 0.41, "optB88-vdW": 0.41, "RPBE": 0.46, "range": "0.10 eV, 24% of their mean size (0.05 eV without RPBE)"}, "reaction_energy_eV": {"rev-vdW-DF2": -0.6, "r²SCAN+rVV10": -0.68, "optB88-vdW": -0.54, "RPBE": -0.38, "range": "0.30 eV, 55% of their mean size (0.14 eV without RPBE)", "signs": "agree"}, "rates": {"about": "By transition-state theory, at kT/h over the highest in free energy of the top and the two sides, with no tunnelling, diffusion or count of equivalent paths. Where two fragments meet, a constant is per site, and is to be multiplied by both coverages. The adsorbate's atoms vibrate harmonically on a rigid slab, with imaginary modes and those under 50 cm⁻¹ raised to that, which understates the entropy of what is loosely bound.", "°C": [200, 300, 400], "forward": {"rev-vdW-DF2_zero_point_change_to_the_top_eV": -0.1, "rev-vdW-DF2_prefactor_over_the_top_at_300_°C_per_s": "2.2e+12", "log10_rate_constant_per_s": {"rev-vdW-DF2": [9.6, 10.1, 10.4], "r²SCAN+rVV10": [9.1, 9.7, 10.1], "optB88-vdW": [9.1, 9.7, 10.1], "RPBE": [8.5, 9.2, 9.7], "range": [1.1, 0.9, 0.7], "range_without_RPBE": [0.5, 0.4, 0.3]}}, "backward": {"rev-vdW-DF2_zero_point_change_to_the_top_eV": 0.03, "rev-vdW-DF2_prefactor_over_the_top_at_300_°C_per_s": "8.6e+12", "log10_rate_constant_per_s": {"rev-vdW-DF2": [2.3, 4.2, 5.5], "r²SCAN+rVV10": [0.9, 3.0, 4.5], "optB88-vdW": [2.5, 4.3, 5.6], "RPBE": [3.6, 5.3, 6.4], "range": [2.7, 2.3, 1.9], "range_without_RPBE": [1.6, 1.3, 1.1]}}}, "in_rev-vdW-DF2": {"apart": {"CH3CHC(O)CHCHCCH*": "C to 3 Mo (×2); C to 2 Mo (×3); C to 1 Mo; O to 2 Mo", "CH2CHC(O)CHCHCCH*": "C to 3 Mo (×2); C to 2 Mo (×3); C to 1 Mo (×2); O to 2 Mo", "H*": "H to 3 Mo"}, "along_the_path": {"before": {"eV_against_the_top_on_the_structures_mesh": -0.23, "parting_C12–H15_Å": 1.15, "bonded": "C to 3 Mo (×2); C to 1 Mo (×4); O to 2 Mo; C to 2 Mo; H to 1 Mo"}, "top": {"eV_against_the_top_on_the_structures_mesh": 0.0, "parting_C12–H15_Å": 1.5, "bonded": "C to 3 Mo (×2); C to 1 Mo (×3); C to 2 Mo (×2); O to 2 Mo; H to 1 Mo"}, "after": {"eV_against_the_top_on_the_structures_mesh": -0.93, "parting_C12–H15_Å": 2.73, "bonded": "C to 3 Mo (×2); C to 1 Mo (×2); C to 2 Mo (×3); O to 2 Mo; H to 3 Mo"}}, "at_the_top": {"bonds_to_the_slab_Å": {"C1–Mo(s)": [2.21, 2.25, 2.27], "C3–Mo(s)": [2.14, 2.25, 2.27], "C4–Mo(s)": [2.26], "C6–Mo(s)": [2.64, 2.65], "C8–Mo(s)": [2.24], "O9–Mo(s)": [2.12, 2.31], "C10–Mo(s)": [2.46, 2.51], "C12–Mo(s)": [2.41], "H15–Mo(s)": [1.85]}, "own_bonds_Å": {"C1–C3": 1.44, "C3–C4": 1.45, "C4–C6": 1.44, "C6–C8": 1.44, "C8–O9": 1.37, "C8–C10": 1.47, "C10–C12": 1.47}, "bader_charge_e": -2.39, "bader_charges_e": {"C1": -0.61, "C3": -0.57, "C4": -0.14, "C6": -0.12, "C8": 0.4, "O9": -1.09, "C10": -0.21, "C12": -0.15}, "work_function_eV": {"clean": 4.84, "with_it": 4.09}, "d_band_centre_of_the_bonded_atoms_when_clean_eV": -0.21, "largest_move_of_a_slab_atom_Å": 0.22, "wavenumbers_cm-1": "978i 127 167 193 253 267 275 320 337 376 386 417 427 466 485 515 538 565 669 703 734 775 815 840 871 890 977 1016 1057 1074 1130 1172 1235 1257 1343 1351 1394 1406 1610 2966 2966 3032 3035 3048 3065", "structure_Å": "C1 0.00 0.00 1.55; H2 -0.48 -0.13 2.54; C3 1.27 0.68 1.50; C4 2.23 1.39 2.32; H5 2.90 0.85 3.00; C6 2.30 2.83 2.35; H7 3.17 3.25 2.87; C8 1.24 3.76 2.06; O9 -0.01 3.30 1.75; C10 1.49 5.21 2.16; H11 2.46 5.44 2.61; C12 0.46 6.22 2.41; H13 0.76 6.98 3.14; H14 -0.54 5.83 2.62; H15 0.02 7.29 1.45; Mo(s) -1.51 -0.89 0.10; Mo(s) 1.24 -1.05 0.06; Mo(s) 0.04 1.70 0.08; Mo(s) 2.94 1.48 0.18; Mo(s) 2.14 4.12 0.04; Mo(s) -0.84 4.15 0.00; Mo(s) 1.14 6.63 0.13"}}, "run_times": ["a search for a fragment's poses with the learned potential PET-MAD (79 atoms): 813 s on 16 vCPUs (Intel Xeon).", "a search for a step's saddles with the learned potential PET-MAD (79 atoms): 427 s on 16 vCPUs (AMD EPYC).", "rev-vdW-DF2 search for a saddle and its ends in our DFT code, with the learned potential PET-MAD choosing the steps, 2 runs (79 atoms): 289 to 853 s each on 16 vCPUs (AMD EPYC, Intel Xeon).", "rev-vdW-DF2 relaxation of a slab in our DFT code (64 atoms): 29 s on 16 vCPUs (AMD EPYC).", "rev-vdW-DF2 single point on a slab in our DFT code, with a search for lower electronic states, 3 runs (64 to 79 atoms): 19 to 881 s each on 16 vCPUs (AMD EPYC, Intel Xeon).", "r²SCAN+rVV10 single point on a slab in our DFT code, with a search for lower electronic states, 2 runs (64 to 79 atoms): 123 to 538 s each on 16 vCPUs (AMD EPYC, Intel Xeon).", "optB88-vdW single point on a slab in our DFT code, with a search for lower electronic states, 2 runs (64 to 79 atoms): 37 to 53 s each on 16 vCPUs (AMD EPYC).", "RPBE single point on a slab in our DFT code, with a search for lower electronic states, 2 runs (64 to 79 atoms): 32 to 90 s each on 16 vCPUs (AMD EPYC, Intel Xeon).", "searches for saddles and their ends with a learned potential, and not DFT (79 atoms): 21 s on one shared H100.", "rev-vdW-DF2 force constants of an adsorbate by finite differences in our DFT code, 3 runs (79 atoms): 365 to 696 s each on 16 vCPUs (AMD EPYC, Intel Xeon)."]}